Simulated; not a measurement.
{"formula": "Ca5Al9", "space_group": "R-3m", "property": "optical response and colour of a metal", "method": {"name": "r²SCAN", "program": "dft", "known_error": "In our tests on 21 metals, its reflectance near 633 nm missed the measured one by 4 percentage points in the median, but by 19 to 28 in copper, TiN and AuAl₂, and in an earlier test by 38 in VN."}, "notes": ["The spectrum is that of independent particles, without local fields or spin–orbit coupling. The free electrons' damping isn't calculated, but taken as 0.1 eV. The transitions between bands are smeared by 0.1 eV, and their lifetimes, which would smooth peaks and dips, are left out.", "A reflectance is a flat surface's at normal incidence, and the colour is that of its mirror reflection in daylight. They and ε are means over polarisations. The film is free-standing and has that mean ε, and the sunlight is AM1.5G. The sphere is far smaller than the wavelength, and a value for a range is a mean over photon energy. The dip is the lowest clear local minimum from 390 to 750 nm, and its place is only rough.", "The lowest plasmon is taken as the first energy at which ε₁ rises through zero with an ε₂ under 2, or under 5 if that zero is sharp. The strongest peak of energy loss can lie far higher. Over 8 eV ε₁ often grazes zero, so the plasmon can be many eV wide, and another zero could have counted. Its energy hasn't been tested against measurement."], "values": {"unscreened_plasma_energy_of_free_electrons_eV": 3.4, "least_unscreened_plasma_energy_over_polarisations_eV": 1.98, "polarisation_of_plasmon_and_onset": "across c", "lowest_plasmon_eV": 12.79, "interband_onset_eV": null, "reflectance_percent": {"450 nm": 60, "550 nm": 58, "633 nm": 56, "650 nm": 56}, "permittivity_at_633_nm": {"ε1": -0.61, "ε2": 23}, "dip_in_reflectance": {"wavelength_nm": 700, "reflectance_percent": 55}, "interband_ε2": {"0.5 eV": 54, "0.75 eV": 49, "1 eV": 41, "1.25 eV": 27, "1.5 eV": 22, "2 eV": 22, "3 eV": 14, "5 eV": 4.9}, "plasmonic_quality_−ε1/ε2_at_633_nm": 0.03, "colour_CIELAB": {"L*": 81, "a*": -1, "b*": -2, "C*": 3}, "sunlight_absorbed_by_an_opaque_piece_percent": 38, "daylight_through_a_10_nm_film_percent": 19, "width_of_hyperbolic_range_eV": 0.0, "absorption_of_a_small_sphere_in_water_um2_per_um3": {"400 to 700 nm": 14, "700 to 1350 nm": 5.6}, "mean_interband_ε2_from_800_to_2500_nm": 38}, "structure": {"cell": {"a": 5.631, "c": 34.425}, "sites": [["Ca", "3a", 0, 0, 0], ["Ca", "6c", 0, 0, 0.1835], ["Ca", "6c", 0, 0, 0.2829], ["Al", "3b", 0, 0, 0.5], ["Al", "6c", 0, 0, 0.3723], ["Al", "18h", 0.1632, 0.8368, 0.1004]], "relaxed_in": "r²SCAN", "starting_structure": "a calculated one, made by putting other elements into a structure from the Materials Project or the Crystallography Open Database and relaxing it with the learned potential PET-OMat"}, "ground_state": {"method": "r²SCAN", "program": "dft", "energy_above_hull_meV_per_atom": 11, "magnetic_order": "none"}, "notes_on_the_results": {"notes": ["The free electrons' plasma energy is 3.40 eV (3.9 across c and 2.0 along c). The plasmon is given for light polarised across c, where the crystal conducts best. That polarisation's ε₁ first rises through zero at 1.53 eV, but with an ε₂ of 19 that is too damped to count as a plasmon. The lowest zero that is sharp, or has little loss, is the plasmon at 12.79 eV.", "For light polarised across c, the ε₂ of the transitions between bands is already over 1 at 0.3 eV, the lowest energy that is looked at, so no onset is given. A clear window, in which it stays under 1 just above the plasmon, is looked for only where the plasmon lies under 5 eV.", "The absorption of a small sphere of it in water has no strong, clear peak between 0.5 and 5 eV, but rises to 92 μm² per μm³ by 5 eV. The sphere's plasmon needs ε₁ near −3.5 and a small ε₂.", "From 0.3 eV, the lowest energy that is looked at, to 0.97 eV, ε₁ is negative for one polarisation and positive for another, and that is the widest of several such stretches. But to count as hyperbolic it has to be larger in size than ε₂ in both, and no such range is 0.05 eV wide. Within that stretch it comes nearest at 0.56 eV, where ε is −48 + 56i across c and 35 + 56i along c."]}, "run_times": {"this_property": ["r²SCAN single point with independent-particle optics (14 atoms, 242 k-points, 121-point k-mesh for the optics, 154 bands, k·p interpolation between the k-points): 37 s on 4 vCPUs (AMD EPYC)."]}}